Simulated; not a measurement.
{"material": "amorphous SiO₂/largely crystalline HfO₂ with an oxide layer of 75% Cs and 25% Pb", "family": "dipole layers between amorphous silica and largely crystalline hafnia", "design": {"dopant": "Cs", "codopant": "Pb", "share": 25}, "added_cations_1e14_per_cm2": {"Cs": 5.44, "Pb": 1.81}, "method": "Learned potentials made this structure. NEP89 quenched the two films, and PET-MAD relaxed them, and then, with every mass set to 25 u, melted the middle of the stack at 5000 K, held it at 3200 K for 4.5 ps, cooled it to 1400 K in 9 ps and then to 100 K, and relaxed it. r²SCAN at 500 eV (PAW, Γ point, dipole correction) then relaxed it for up to 12 steps, towards 0.12 eV/Å. Atoms tagged 0 stayed where the potentials put them, and those tagged 2 moved as one body. The undoped stacks' and crystalline oxides' values were calculated beforehand in the DFT code, with the same PAW files. A threshold shift is the vacuum step of a blank, which is the same stack with a layer of HfO₂, less this stack's.", "check_against_measurements": "This method missed its check: for six elements, differences between mean shifts were 0.32 V off, where 0.25 was allowed and predicting no change gives 0.44. That supports a large change's direction, and not its size. The other quantities are unchecked. No measured shift was compared for Cs. No measured shift was compared for Pb.", "limits": "There is no silicon channel, gate metal or fixed charge, and the layer was put at the interface by hand. The potentials have no explicit long-range electrostatics. PET-MAD's energies favour large dipoles more than r²SCAN's do, so it probably exaggerates differences between layers. The slab's free faces can set its gap. The melt's height is fixed by an assumed volume for each oxide, which the added thickness mostly repeats.", "note": "This is one small glass. Its step scatters from glass to glass by 0.6 to 1.2 V, depending on the layer, so only the mean of many is a prediction. A state's shares are as the DFT code divides it among the atoms, and another division would give other shares.", "zero_of_the_shifts": "The blank only adds HfO₂ to HfO₂, which should shift nothing, yet its vacuum step lies 0.26 ± 0.05 V from that of the stack with no layer, for an unknown cause. So the zero of these shifts is unsure by about that much, and those from the blank were mostly more negative than the measured ones.", "threshold_shift_of_all_cells_V": {"mean": -2.036, "standard_error": 0.105, "cells": 127, "mean_from_the_stack_with_no_layer": -1.767}, "r2SCAN": {"vacuum_step_hafnia_less_silica_eV": 0.344, "slab_gap_eV": 3.014, "highest_filled_state_shares": {"O": 0.76, "Si": 0.0, "Hf": 0.04, "Cs": 0.02, "Pb": 0.19}, "lowest_empty_state_shares": {"O": 0.68, "Si": 0.26, "Hf": 0.0, "Cs": 0.05, "Pb": 0.0}, "threshold_shift_V": -1.399, "largest_force_left_eV_per_angstrom": 0.114, "dopants": {"Cs": {"effective_coordination_number": 4.84, "oxygen_bond_angstrom": 3.085, "share_of_its_oxygens_on_Si": 0.41, "share_of_its_oxygens_on_Hf": 0.59}, "Pb": {"effective_coordination_number": 3.35, "oxygen_bond_angstrom": 2.345, "share_of_its_oxygens_on_Si": 0.0, "share_of_its_oxygens_on_Hf": 1.0}}, "Si_O_Si_bridges": 47, "oxygens_on_one_Si": 2, "O_O_bonds": 0}, "structure_from_the_learned_potentials": {"cell_angstrom": [10.5, 10.5, 30.0], "elements": "O Si O O O Si Si Si Si O O Si O O Si O O Si O O O Si O O O O O Si Si Si O O O O O Si O Si O Si O O O Si Si O O O Si Si O O Si O Si O O O O O O Si O O Si O O O O O O Si Hf O O Hf O Hf O Hf O O Hf O Hf O O O O O Hf Hf Hf O O Hf O O O Hf O Hf O Hf O O O O Hf Hf Hf Hf O Hf O O O Hf O O O O O Hf O Hf O O O O Hf O O O O Hf O O O O O Hf O O Cs Cs Pb O O O Cs O Pb Cs Cs Cs O", "tags": "0001011010000111101011011110001101000101110000011001111010000110010101112222112111222211111122212211222211112211122221122121221111122111212222111111111111111", "positions_angstrom": [[9.705, 2.914, 5.116], [5.353, 4.503, 6.527], [2.316, 9.972, 5.641], [6.311, 3.596, 10.347], [0.91, 6.389, 7.457], [9.275, 5.896, 11.855], [5.704, 0.005, 11.451], [0.956, 6.766, 5.858], [1.652, 7.075, 11.472], [6.154, 0.969, 7.723], [7.594, 1.298, 5.554], [10.492, 2.656, 8.267], [0.578, 3.699, 7.171], [8.155, 6.36, 12.836], [5.016, 2.68, 10.667], [1.54, 7.261, 9.86], [1.38, 10.312, 10.397], [9.18, 1.547, 5.893], [5.406, 10.103, 9.904], [6.654, 5.392, 6.148], [1.456, 3.506, 11.438], [3.081, 9.469, 13.084], [1.204, 1.643, 8.644], [9.863, 9.662, 11.962], [8.016, 8.499, 10.093], [5.461, 1.586, 11.757], [9.522, 4.242, 12.033], [7.882, 5.614, 7.153], [3.874, 9.891, 6.178], [2.011, 6.292, 8.642], [0.239, 6.648, 12.105], [6.435, 6.266, 9.825], [5.508, 2.968, 6.01], [2.685, 5.829, 11.715], [10.183, 0.298, 5.543], [0.75, 9.684, 6.106], [4.953, 0.424, 5.475], [7.888, 7.028, 9.477], [9.308, 1.839, 7.491], [2.588, 4.46, 10.869], [9.481, 0.073, 9.591], [3.968, 3.739, 11.24], [0.666, 5.363, 5.034], [6.073, 1.426, 6.157], [3.725, 6.947, 6.34], [9.153, 5.271, 6.309], [5.13, 4.514, 8.148], [2.299, 4.828, 9.314], [10.399, 3.15, 11.238], [10.303, 4.247, 5.85], [4.221, 5.457, 5.882], [9.958, 3.231, 9.679], [0.57, 0.145, 9.03], [7.337, 10.323, 11.65], [6.333, 4.738, 9.221], [3.804, 10.355, 7.742], [10.369, 1.64, 11.857], [2.442, 7.147, 5.404], [4.506, 8.368, 6.103], [0.769, 9.697, 7.74], [0.193, 8.203, 5.641], [0.663, 0.198, 11.816], [4.623, 9.732, 12.384], [7.91, 7.113, 7.804], [4.909, 0.551, 8.692], [2.414, 8.295, 12.152], [7.689, 4.542, 8.374], [4.37, 1.917, 9.397], [3.37, 6.848, 7.936], [1.881, 0.152, 12.894], [9.023, 6.149, 10.226], [8.676, 9.786, 10.809], [0.9, 6.503, 24.527], [0.892, 2.501, 22.959], [0.9, 5.026, 23.143], [4.398, 1.249, 24.539], [2.67, 9.049, 21.327], [8.57, 6.371, 17.805], [2.65, 5.352, 24.959], [0.464, 0.766, 21.058], [1.233, 4.597, 18.997], [10.002, 6.632, 20.884], [6.147, 3.912, 23.433], [6.15, 0.101, 24.966], [0.896, 1.246, 24.539], [7.896, 10.28, 23.145], [2.426, 1.434, 20.808], [9.349, 1.592, 20.369], [7.967, 5.13, 19.812], [9.088, 7.632, 16.396], [5.897, 4.876, 19.102], [4.136, 2.662, 20.834], [7.898, 6.502, 24.53], [4.394, 7.75, 22.952], [0.898, 10.281, 23.138], [5.447, 1.697, 17.87], [2.647, 2.543, 24.914], [7.893, 2.502, 22.954], [5.439, 2.489, 16.165], [0.877, 8.169, 20.525], [6.15, 7.792, 24.907], [7.897, 1.251, 24.538], [4.399, 10.277, 23.15], [2.648, 3.91, 23.438], [4.226, 6.144, 18.918], [4.433, 3.422, 18.992], [4.196, 8.737, 19.237], [6.087, 3.535, 21.266], [6.148, 9.164, 23.435], [9.647, 9.167, 23.424], [3.241, 10.448, 19.561], [0.896, 5.014, 20.859], [9.927, 9.446, 21.352], [4.398, 6.497, 24.534], [2.642, 7.795, 24.904], [9.64, 2.546, 24.915], [7.894, 7.752, 22.944], [2.276, 6.107, 18.316], [6.727, 5.708, 17.468], [9.649, 5.357, 24.957], [4.397, 5.026, 23.144], [3.531, 0.783, 17.811], [9.648, 7.797, 24.894], [4.332, 7.486, 20.729], [4.394, 2.498, 22.954], [2.646, 9.163, 23.43], [2.622, 3.98, 21.391], [9.744, 3.951, 21.382], [7.002, 2.895, 18.849], [6.167, 8.613, 21.298], [7.797, 6.935, 20.952], [9.649, 0.102, 24.955], [6.148, 5.351, 24.958], [6.556, 0.059, 17.68], [5.911, 6.148, 20.778], [8.025, 3.136, 20.565], [2.643, 0.1, 24.958], [9.665, 4.997, 16.941], [7.897, 5.029, 23.142], [0.9, 7.751, 22.941], [6.145, 2.543, 24.908], [9.646, 3.914, 23.438], [1.114, 10.142, 19.526], [2.291, 6.593, 20.688], [2.673, 2.989, 15.892], [7.821, 9.933, 15.124], [0.129, 6.176, 15.371], [2.195, 6.062, 16.38], [1.004, 7.603, 18.603], [3.298, 9.11, 14.575], [5.356, 6.608, 12.797], [4.948, 0.949, 20.138], [7.279, 10.119, 19.76], [5.02, 8.083, 16.649], [7.564, 3.884, 15.071], [1.151, 9.625, 16.504], [8.034, 7.854, 19.265]]}, "structure_after_r2SCAN": {"cell_angstrom": [10.5, 10.5, 30.0], "elements": "O Si O O O Si Si Si Si O O Si O O Si O O Si O O O Si O O O O O Si Si Si O O O O O Si O Si O Si O O O Si Si O O O Si Si O O Si O Si O O O O O O Si O O Si O O O O O O Si Hf O O Hf O Hf O Hf O O Hf O Hf O O O O O Hf Hf Hf O O Hf O O O Hf O Hf O Hf O O O O Hf Hf Hf Hf O Hf O O O Hf O O O O O Hf O Hf O O O O Hf O O O O Hf O O O O O Hf O O Cs Cs Pb O O O Cs O Pb Cs Cs Cs O", "tags": "0001011010000111101011011110001101000101110000011001111010000110010101112222112111222211111122212211222211112211122221122121221111122111212222111111111111111", "positions_angstrom": [[9.705, 2.914, 5.116], [5.353, 4.503, 6.527], [2.316, 9.972, 5.641], [6.358, 3.544, 10.307], [0.91, 6.389, 7.457], [9.308, 5.903, 11.83], [5.7, -0.004, 11.464], [0.956, 6.766, 5.858], [1.633, 7.054, 11.487], [6.154, 0.969, 7.723], [7.594, 1.298, 5.554], [10.492, 2.656, 8.267], [0.578, 3.699, 7.171], [8.113, 6.25, 12.763], [5.038, 2.676, 10.65], [1.547, 7.238, 9.869], [1.397, 10.312, 10.391], [9.18, 1.547, 5.893], [5.398, 10.11, 9.905], [6.654, 5.392, 6.148], [1.584, 3.281, 11.259], [3.111, 9.39, 13.097], [1.204, 1.643, 8.644], [9.871, 9.648, 11.925], [8.037, 8.492, 10.082], [5.433, 1.581, 11.749], [9.759, 4.292, 12.003], [7.882, 5.614, 7.153], [3.874, 9.891, 6.178], [2.011, 6.292, 8.642], [0.186, 6.782, 12.12], [6.445, 6.251, 9.828], [5.508, 2.968, 6.01], [2.536, 5.718, 11.759], [10.183, 0.298, 5.543], [0.75, 9.684, 6.106], [4.953, 0.424, 5.475], [7.894, 7.016, 9.486], [9.308, 1.839, 7.491], [2.611, 4.413, 10.826], [9.488, 0.082, 9.577], [4.054, 3.819, 11.184], [0.666, 5.363, 5.034], [6.073, 1.426, 6.157], [3.725, 6.947, 6.34], [9.153, 5.271, 6.309], [5.13, 4.514, 8.148], [2.315, 4.826, 9.282], [10.483, 3.104, 11.211], [10.303, 4.247, 5.85], [4.221, 5.457, 5.882], [9.946, 3.201, 9.679], [0.577, 0.145, 9.035], [7.341, 10.339, 11.613], [6.339, 4.728, 9.229], [3.804, 10.355, 7.742], [10.388, 1.618, 11.892], [2.442, 7.147, 5.404], [4.506, 8.368, 6.103], [0.769, 9.697, 7.74], [0.193, 8.203, 5.641], [0.683, 0.167, 11.818], [4.621, 9.732, 12.395], [7.91, 7.113, 7.804], [4.909, 0.551, 8.692], [2.488, 8.228, 12.124], [7.689, 4.542, 8.374], [4.366, 1.922, 9.382], [3.37, 6.848, 7.936], [1.874, 0.053, 12.916], [9.055, 6.135, 10.194], [8.674, 9.791, 10.791], [2.659, 6.436, 24.43], [2.651, 2.433, 22.862], [2.659, 4.959, 23.046], [6.157, 1.182, 24.442], [4.438, 8.98, 21.233], [10.233, 6.454, 17.666], [4.408, 5.285, 24.862], [2.226, 0.755, 21.009], [2.996, 4.58, 18.876], [11.749, 6.582, 20.815], [7.906, 3.845, 23.336], [7.909, 0.033, 24.869], [2.655, 1.178, 24.442], [9.655, 10.212, 23.048], [4.186, 1.397, 20.729], [11.175, 1.588, 20.19], [9.718, 5.094, 19.685], [10.665, 7.745, 16.269], [7.626, 4.844, 19.017], [5.898, 2.611, 20.746], [9.657, 6.434, 24.433], [6.154, 7.682, 22.855], [2.657, 10.214, 23.041], [7.175, 1.618, 17.787], [4.406, 2.475, 24.816], [9.652, 2.435, 22.856], [7.141, 2.228, 16.011], [2.603, 8.133, 20.454], [7.909, 7.724, 24.81], [9.656, 1.183, 24.44], [6.158, 10.21, 23.053], [4.407, 3.843, 23.34], [5.933, 6.074, 18.85], [6.186, 3.346, 18.879], [5.969, 8.675, 19.145], [7.857, 3.487, 21.142], [7.907, 9.096, 23.338], [11.406, 9.099, 23.326], [4.993, 10.37, 19.518], [2.658, 4.957, 20.762], [11.662, 9.424, 21.266], [6.158, 6.429, 24.437], [4.401, 7.727, 24.807], [11.399, 2.479, 24.818], [9.653, 7.684, 22.848], [3.991, 6.133, 18.225], [8.401, 5.741, 17.388], [11.408, 5.29, 24.86], [6.156, 4.958, 23.047], [5.269, 0.673, 17.752], [11.407, 7.73, 24.797], [6.089, 7.424, 20.637], [6.154, 2.431, 22.857], [4.406, 9.096, 23.332], [4.385, 3.939, 21.286], [11.499, 3.907, 21.274], [8.754, 2.863, 18.698], [7.911, 8.57, 21.198], [9.58, 6.871, 20.863], [11.408, 0.035, 24.858], [7.907, 5.283, 24.861], [8.27, -0.03, 17.661], [7.673, 6.108, 20.676], [9.794, 3.101, 20.411], [4.402, 0.033, 24.861], [11.41, 5.137, 16.817], [9.656, 4.962, 23.045], [2.659, 7.684, 22.844], [7.904, 2.476, 24.811], [11.405, 3.847, 23.341], [2.88, 10.1, 19.503], [4.007, 6.56, 20.556], [4.07, 2.916, 16.345], [9.123, 10.154, 14.986], [1.868, 6.426, 15.307], [3.979, 6.046, 16.275], [2.686, 7.608, 18.501], [3.337, 8.974, 14.578], [5.318, 6.347, 13.181], [6.696, 0.888, 20.068], [8.999, 10.099, 19.763], [6.325, 8.332, 16.445], [8.972, 4.051, 15.048], [1.894, 10.037, 16.9], [9.84, 7.848, 19.207]]}, "run_times": ["melt and quench of 2 cells with the learned potential PET-MAD, 64 runs (157 atoms): 2,016 to 4,639 s each on 4 vCPUs (AMD EPYC, Intel Xeon).", "r²SCAN relaxation, 127 runs (157 atoms): 111 to 1,214 s each on 16 vCPUs (AMD EPYC, Intel Xeon).", "HSE06 single point, 4 runs (157 atoms): 427 to 659 s each on 16 vCPUs (AMD EPYC)."]}